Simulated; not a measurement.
{"formula": "RbMg4Sb3", "space_group": "P4/mmm", "property": "effective masses", "method": {"name": "r²SCAN+rVV10 without spin–orbit coupling or phonons, as the bare bands' conductivity masses, averaged over each edge's carriers at 300 K", "program": "The DFT code and BoltzTraP2 26.3.1", "known_error": "In our tests against HSE06 with spin–orbit coupling, r²SCAN's mean masses were 8% off for the electrons of 12 semiconductors and 13% off for the holes of nine, which were mostly too light."}, "notes": ["A carrier's mass is the harmonic mean over directions.", "The distance to the next band is the least at one k-point, among the states within 0.1 eV of the edge.", "Spin–orbit coupling on its heavy atoms can change the masses markedly.", "Coordinates of k are in the reciprocal axes of the conventional cell.", "The remaining notes are on the crystal's structure and ground state.", "Without spin–orbit coupling, a narrow gap in r²SCAN+rVV10 of a compound of Sb, Te, Hg or Tl can be too wide as well as too narrow."], "values": {"electron_mass_mₑ": 0.39, "electron_masses_by_direction_mₑ": {"in the ab plane": 0.33, "along c": 0.59}, "electron_density_of_states_mass_mₑ": 0.39, "effective_density_of_conduction_states_at_300_K_per_cm3": 6.1e+18, "conduction_bottom_at": "M", "distance_to_the_next_conduction_band_eV": 0.86, "hole_mass_mₑ": 0.65, "hole_masses_by_direction_mₑ": {"in the ab plane": 1.0, "along c": 0.37}, "hole_density_of_states_mass_mₑ": 1.6, "effective_density_of_valence_states_at_300_K_per_cm3": 5.1e+19, "valence_top_at": "near k = (0.08, 0.08, 0)", "distance_to_the_next_valence_band_eV": 0.1}, "structure": {"cell": {"a": 4.693, "c": 11.161}, "sites": [["Rb", "1a", 0, 0, 0], ["Mg", "4i", 0, 0.5, 0.3368], ["Sb", "1b", 0, 0, 0.5], ["Sb", "2h", 0.5, 0.5, 0.1981]], "relaxed_in": "r²SCAN+rVV10", "starting_structure": "a calculated one, made by putting other elements into a structure from the Materials Project or the Crystallography Open Database and relaxing it with the learned potential PET-OMat"}, "ground_state": {"method": "r²SCAN+rVV10", "program": "dft", "energy_above_hull_meV_per_atom": 0, "magnetic_order": "none"}, "run_times": {"this_property": ["r²SCAN+rVV10 single point with band energies, 3 runs (8 atoms, 36 k-points): from 7 s (bands at 1 k-point) to 10 s (bands at 46 k-points) on 4 vCPUs (AMD EPYC), summing to 26 s.", "r²SCAN+rVV10 single point with band energies, 4 runs (8 atoms, 36 k-points): from 8 s (bands at 174 k-points) to 12 s (bands at 320 k-points) on 16 vCPUs (AMD EPYC), summing to 38 s.", "BoltzTraP2, band interpolation and Boltzmann transport (8 atoms, 5 bands, 459 irreducible k-points): 12 s on 4 vCPUs (Intel Xeon).", "Together these used 13 vCPU-minutes."]}}